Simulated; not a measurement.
{"formula": "Sr2LaY", "space_group": "P4mm", "property": "a calculation that gave no result", "of": {"calculation": "the spins' linear response", "settings": {"transition": "Curie", "functional": "r2SCAN"}}, "method": {"name": "the spins' linear response, for the crystal as relaxed in r²SCAN", "program": "dft"}, "notes": ["The remaining notes are on the crystal's structure and ground state.", "r²SCAN can give a metal moments that are too large, or that the real one lacks, and can choose the wrong order."], "structure": {"cell": {"a": 3.916, "c": 11.718}, "sites": [["Sr", "1a", 0, 0, 0], ["Sr", "1b", 0.5, 0.5, 0.2942], ["La", "1a", 0, 0, 0.5511], ["Y", "1b", 0.5, 0.5, 0.7512]], "relaxed_in": "r²SCAN", "starting_structure": "a calculated one from the Alexandria database"}, "ground_state": {"method": "r²SCAN", "program": "dft", "energy_above_hull_meV_per_atom": 99, "magnetic_order": "ferromagnetic"}, "notes_on_the_results": {"notes": ["The calculation in r²SCAN gave no ordering temperature. The response couldn't be completed, as happens where a moment dies on the finer mesh or the state is unstable, so there are no values."]}, "run_times": {"this_calculation": ["r²SCAN single point (4 atoms, 100 k-points, spin-polarised, light settings): 31 s on 4 vCPUs (Intel Xeon).", "r²SCAN single point with exchange couplings, stopped by an error (4 atoms, 486 k-points, spin-polarised): 2.5 min on 16 vCPUs (AMD EPYC).", "Together these used 41 vCPU-minutes."]}}